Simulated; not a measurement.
{"formula": "Ba3Pd", "space_group": "Imm2", "property": "relaxed structure and formation energy", "method": {"name": "r²SCAN+rVV10", "program": "dft", "known_error": "On crystals of molecules or chains in our tests, it missed measured formation enthalpies by 0.07 eV per atom and volumes by 3% on average. Its competing phases and elements may have used any of our builds. Put on one zero, their energies agreed within 0.13 meV per atom in nine of ten, but about one magnetic run in fifty ended in another state."}, "notes": ["A learned potential took the relaxation's first steps, and DFT finished it. No distortion of lower symmetry was looked for, except any that an order of spins or orbitals brings, so the crystal may be unstable against one.", "In our tests the cohesive energies of 22 transition metals missed by 0.4 eV per atom on average, and a compound carries its elements' errors in proportion.", "The states at the Fermi level are averaged over about 0.1 eV.", "A label such as Ba1 counts that element's sites, in the structure's order."], "caution": "Some of these results are doubtful; see the notes after them.", "structure": {"cell": {"a": 4.149, "b": 12.311, "c": 7.496}, "sites": [["Ba", "2a", 0, 0, 0], ["Ba", "4d", 0, 0.168, 0.4892], ["Pd", "2b", 0, 0.5, 0.8143]], "relaxed_in": "r²SCAN+rVV10", "before_relaxation": {"source": "a calculated one from the Alexandria database", "space_group": "Imm2", "cell": {"a": 4.271, "b": 12.234, "c": 7.521}, "sites": [["Ba", "2a", 0, 0, 0], ["Ba", "4d", 0, 0.173, 0.4865], ["Pd", "2b", 0, 0.5, 0.8183]]}}, "values": {"formation_energy_eV_per_atom": -0.247, "cohesive_energy_eV_per_atom": 3.03, "band_gap_eV": 0.0, "states_at_fermi_level_per_eV_per_atom": 0.57, "unenhanced_sommerfeld_coefficient_mJ_per_K2_per_mol_of_atoms": 1.34, "density_g_per_cm3": 4.5, "volume_Å3_per_atom": 47.86, "magnetic_order": "ferrimagnetic", "kind_of_order_is_decided_in_this_method": false, "net_moment_μB_per_formula_unit": 0.05, "dimensions_of_bonding": 1, "is_polar": true, "nearest_neighbours_Å": {"Ba–Pd": 3.14}, "neighbours": {"Ba1": "2 Pd at 3.14 Å (83° apart)", "Ba2": "2 Pd at 3.21 Å (81° apart) and 4 Ba (1 at 4.14, 2 at 4.15 and 1 at 4.21 Å)", "Pd": "6 Ba (2 at 3.14 and 4 at 3.21 Å) [trigonal prism]"}, "energy_above_hull_meV_per_atom": null}, "notes_on_the_results": {"notes": ["The energy above the hull has no value, since the competing phases weren't searched for spins that no one atom holds, which could lower them too. Nor were the elements, so the formation energy may be too low. The crystal's state without spin lies at least 81 meV per atom above the hull, by our list of measured and predicted phases in the same method, and perhaps much more. Another structure of this formula, one built by analogy with a form of Ca₃Pd, in space group Pnma, lies 53 meV per atom below the crystal's state without spin.", "The strongest bonds, judged by their lengths, form chains, and the shortest contact between those is Ba–Ba at 4.35 Å.", "The formation energy is relative to bcc Ba and fcc Pd (ferromagnetic in r²SCAN+rVV10, unlike the real metal; the moments lower that metal by about 10 meV per Pd atom).", "The magnetic order is undecided, since the lowest states are too close to rank with confidence. The spin density's absolute value adds up to 1.28 μB per formula unit, and the moments within atomic spheres, without their signs, to 0.01. Before it's relaxed, this state lies 6.5 meV per atom below the one without spin. DFT often gives a metal weak moments that the real one lacks, so this one's may not be real.", "The Ba–Ba contact of 4.35 Å isn't counted as a bond, but is at most 5% longer than the bonds in Ba metal, so the crystal's bonding may well be three-dimensional after all."]}, "run_times": {"relaxation_and_ground_state": ["The learned potential PET-MAD, first guess at the structure, which DFT may not use (4 atoms): 11 s on 4 vCPUs (AMD EPYC).", "r²SCAN+rVV10 single point, 7 runs: from 13 s (4 atoms, 192 k-points, light settings) to 1.9 min (4 atoms, 192 k-points, spin-polarised, light settings) on 4 vCPUs (Intel Xeon), summing to 7.1 min.", "r²SCAN+rVV10 single point, 2 runs (8 atoms, 96 k-points, spin-polarised, light settings): 12 to 56 s each on 16 vCPUs.", "r²SCAN+rVV10 relaxation, 2 runs (4 atoms): 24 s (189 k-points, spin-polarised, 7 steps) and 33 s (1,152 k-points, 6 steps) on 16 vCPUs.", "r²SCAN+rVV10 single point, 17 runs: from 11 s (4 atoms, 96 k-points, light settings) to 9.1 min (4 atoms, 1,152 k-points, spin-polarised) on 4 vCPUs (Intel Xeon), summing to 41 min.", "r²SCAN+rVV10 single point (8 atoms, 576 k-points, spin-polarised): 81 min on 4 vCPUs (Intel Xeon).", "r²SCAN+rVV10 single point (8 atoms, 576 k-points, spin-polarised): 9.1 min on 16 vCPUs (Intel Xeon).", "r²SCAN+rVV10 relaxation, 2 runs (4 atoms, spin-polarised): 2.2 min (189 k-points, 6 steps) and 7.9 min (1,152 k-points, 4 steps) on 4 vCPUs (Intel Xeon).", "r²SCAN+rVV10 single point with band energies (4 atoms, 1,152 k-points, bands at 193 k-points, spin-polarised): 71 s on 16 vCPUs (Intel Xeon).", "Together these used 13 vCPU-hours."]}}